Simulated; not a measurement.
{"formula": "CsTbSnI6", "space_group": "P312", "property": "refractive index and optical absorption", "method": {"name": "r²SCAN+rVV10 by independent particles, moved to HSE06's gap, without excitons, local fields, phonons or spin–orbit coupling", "program": "our DFT code", "known_error": "We have no test with 4f electrons held in the core, and in our tests on 54 other crystals with direct gaps over 1.2 eV, it missed the refractive index measured below the gap by 3% on average."}, "notes": ["If p, d or f levels of I form a band edge, spin–orbit coupling mixes them, which can shrink the spread between polarisations. The 4f electrons of Tb are held in the core, so every transition from or to them is missing, and the real crystal can absorb light below these onsets.", "The onsets share the error of HSE06's gap. In our tests on six semiconductors with 4f electrons in the core, HSE06's gap was narrower than the measured one, mostly an edge of absorption, by 0.35 eV on average and by up to 0.6.", "Coordinates of k are in the reciprocal axes of the conventional cell.", "The remaining notes are on the crystal's structure and ground state.", "Tb is calculated as trivalent, with its 4f electrons held in the core, so their moment and levels are left out. Its PAW file is pslibrary's, regenerated with an added f projector that was set by agreement with VASP.", "The gap in r²SCAN+rVV10 is usually too narrow, but the 4f levels that are left out, above all Pr's and Tb's, can really lie inside a wide gap, and make the real one narrower still.", "With spin–orbit coupling a gap in r²SCAN+rVV10 is usually too narrow, so it needn't be nearer the real one than the gap without.", "The ground state's values with spin–orbit coupling are our DFT code's without it, plus the changes that VASP finds in r²SCAN, since our DFT code can't add it with our PAW files that hold 4f electrons in the core."], "caution": "Some of these results are doubtful; see the notes after them.", "values": {"refractive_index_at_long_wavelengths": 2.07, "electronic_permittivity": 4.27, "refractive_index_at_589_nm": 2.19, "refractive_index_at_589_nm_by_polarisation": {"across c": 2.23, "along c": 2.13}, "birefringence_at_long_wavelengths": 0.059, "birefringence_at_589_nm": 0.097, "abbe_number": 10, "onset_of_direct_absorption_at_1_per_μm_eV": 3.43, "onset_above_band_gap_eV": 0.0, "onset_of_direct_absorption_at_10_per_μm_eV": 3.51, "direct_absorption_at_589_nm_per_μm": 0, "efficiency_of_an_ideal_solar_cell_0.5_μm_thick_by_direct_absorption_percent": 1.5}, "structure": {"cell": {"a": 8.079, "c": 7.852}, "sites": [["Cs", "1a", 0, 0, 0], ["Tb", "1d", "1/3", "2/3", 0.5], ["Sn", "1f", "2/3", "1/3", 0.5], ["I", "6l", 0.0115, 0.3885, 0.2697]], "relaxed_in": "r²SCAN+rVV10", "starting_structure": "a calculated one from the Alexandria database"}, "ground_state": {"method": "r²SCAN+rVV10", "program": "our DFT code", "energy_above_hull_meV_per_atom": 44, "magnetic_order_without_4f_moments": "none"}, "notes_on_the_results": {"notes": ["Every transition is moved up by 0.45 eV, which makes the least direct gap 3.43 eV, as in HSE06. That is also its band gap.", "The transition across r²SCAN+rVV10's least direct gap, at a point near k = (0.66, −0.32, 0.3), is allowed: its Kane energy 2|p|²/m is 2.00 eV, as a mean over polarisations (3.0 across c and 0.00 along c).", "Some polarisation reaches 1 per μm at 3.43 eV, and at 3.71 eV all of them do, a spread of 0.27 eV. By axis, it is first reached at 3.43 eV across c and 3.71 eV along c.", "Up to 10 eV, the mean ε₂, smoothed by 0.1 eV, has peaks of 6.0 at 3.7 eV, 6.5 at 5.2 eV, 4.8 at 6.5 eV and 3.7 at 7.4 eV.", "Spin–orbit coupling, which is left out, narrows the least direct gap by an estimated 0.25 eV, and may move the onsets by as much.", "The remaining notes are on the crystal's structure and ground state.", "The ground state's band edges weren't searched for again with spin–orbit coupling, so its gap with that may be too wide."]}, "run_times": {"this_property": ["Our DFT code, HSE06 single point with band energies (9 atoms, 3×3×3 k-mesh, bands at 5 k-points): 3.2 min on 16 vCPUs (Intel Xeon).", "Our DFT code, r²SCAN+rVV10 single point with independent-particle optics (9 atoms, 4×4×4 k-mesh, 145 bands, k·p interpolation between the k-points): 2.7 min on 4 vCPUs (Intel Xeon).", "Our DFT code, r²SCAN+rVV10 single point with independent-particle optics (9 atoms, 4×4×4 k-mesh, 1 k-point for the optics, 32 empty bands): 98 s on 4 vCPUs (Intel Xeon).", "Together these used 68 vCPU-minutes."]}}